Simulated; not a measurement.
{"formula": "ErAu2", "space_group": "I4/mmm", "property": "electric field gradients and quadrupole couplings", "method": {"name": "r²SCAN", "program": "our DFT code", "known_error": "These runs use's own PAW data, which differ from the ground state's."}, "notes": ["The gradients are for atoms at rest. Vzz is the tensor's principal value of largest size. A coupling is the size of eQVzz/h, for the isotope's tabulated quadrupole moment Q (Stone, IAEA, INDC(NDS)-0833, 2021).", "Spin–orbit coupling is left out, which can move the gradients at and beside Au. In our tests it moved some heavy elements' by next to nothing, and Bi's in Bi₂Se₃ by over half.", "In our tests on five metals of lanthanides with 4f in the core, each relaxed in both codes, our DFT code's and VASP's gradients at atoms other than the lanthanide and Pt differed by up to a quarter, and small ones and their asymmetries by more.", "Any hyperfine field from the 4f moments of Er is left out.", "The remaining notes are on the crystal's structure and ground state.", "Er is calculated as trivalent, with its 4f electrons held in the core, so their moment and levels are left out. Its PAW file is pslibrary's, regenerated with an added f projector that was set by agreement with VASP.", "The ground state's values with spin–orbit coupling are our DFT code's without it, plus the changes that VASP finds in r²SCAN, since our DFT code can't add it with our PAW files that hold 4f electrons in the core."], "values": {"sites": {"Er": {"Vzz_1e21_V_per_m2": null}, "Au": {"Vzz_1e21_V_per_m2": -12.6, "asymmetry": 0.0, "Vzz_axis": "along c (along its bonds to Au and Er)", "isotope": "197Au", "quadrupole_coupling_size_MHz": 167, "highest_NQR_line_MHz": 83.4}}}, "structure": {"cell": {"a": 3.686, "c": 8.933}, "sites": [["Er", "2a", 0, 0, 0], ["Au", "4e", 0, 0, 0.3354]], "relaxed_in": "r²SCAN", "starting_structure": "a measured one from the Crystallography Open Database"}, "ground_state": {"method": "r²SCAN", "program": "our DFT code", "energy_above_hull_meV_per_atom": 0, "magnetic_order_without_4f_moments": "none"}, "notes_on_the_results": {"notes": ["In 10²¹ V/m², Vzz comes out as −1.13 (asymmetry 0.00) at Er. That isn't given as a value, since the 4f electrons are frozen as a round shell, which leaves out their own gradient.", "By Löwdin's projections in our DFT code, Au's d orbitals hold 9.62 electrons, and dxy + dx²−y² − (dxz + dyz)/2 − dz² is +0.02, with z along the axis of Vzz. These counts move charge from anions to cations, so they compare only between sites with like neighbours, and to about 0.03 electron. A positive imbalance makes Vzz more positive, but uneven p orbitals, which aren't counted, often outweigh it.", "The gradient at Au is less sure than the known error says. Those of linear gold(I) were 11 to 38% too small, and those of square-planar gold(III) up to 1.9 mm/s off, most of all where the measured one is near zero."]}, "run_times": {"this_property": ["Our DFT code, r²SCAN single point with electric field gradients (3 atoms, 16,200 k-points): 68 s on 4 vCPUs (Intel Xeon).", "Our DFT code, r²SCAN single point with electric field gradients on a coarser k-mesh as a check (3 atoms, 6,561 k-points): 37 s on 4 vCPUs (Intel Xeon).", "Our DFT code, r²SCAN single point (3 atoms, 3,888 k-points): 13 s on 4 vCPUs (AMD EPYC).", "Together these used 7.9 vCPU-minutes."]}}